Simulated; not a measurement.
{"material": "amorphous H₄₈Si₃₀N₂₂ at 2.353 g/cm³", "nominal_atomic_percent": {"H": 48.0, "N": 22.0, "Si": 30.0}, "how_its_cells_were_made": "Learned potentials (NEPs) cooled 6 melts of about 152 atoms (starting temperature 2900 to 3200 K) at 6.2 to 26 K/ps, at the stated density. Of several coolings of each, the amorphous one of lowest energy was annealed by the learned potential PET-MAD. The amorphous ones were 6 from the NEP fitted to PBEsol. VASP, in r²SCAN+rVV10 without spin, then relaxed each glass's atoms at 0 K. Springs hindered gas molecules from forming while it was hot. The density is an input. So fast a quench leaves far more dangling bonds than a real film has, and the composition may really crystallise or unmix.", "cell": "Number 2 of 4. One cell's values scatter about the glass's.", "atoms_in_the_cell": {"H": 74, "N": 34, "Si": 46}, "structure": {"method": "A learned potential's quench, last relaxed in r²SCAN+rVV10 by our DFT code.", "cubic_cell_side_angstrom": 10.915, "positions_angstrom": {"H": [[0.95, 6.63, 3.86], [7.79, 10.14, 7.0], [1.01, 5.98, 9.87], [9.44, 7.2, 3.88], [5.2, 6.39, 10.43], [10.05, 3.31, 2.51], [3.49, 9.79, 8.62], [10.9, 1.83, 1.02], [2.27, 0.84, 9.46], [3.04, 6.01, 3.73], [5.07, 9.43, 6.88], [2.36, 4.78, 0.48], [2.35, 2.1, 7.36], [3.37, 4.87, 6.2], [1.6, 9.57, 3.37], [1.53, 9.76, 8.38], [9.88, 0.13, 6.11], [6.8, 8.71, 5.67], [0.74, 2.8, 7.96], [0.42, 3.37, 3.33], [10.79, 8.74, 9.66], [10.74, 4.34, 9.46], [1.32, 10.78, 5.43], [0.86, 4.74, 6.79], [8.62, 5.27, 9.22], [2.21, 8.92, 6.33], [6.41, 0.55, 1.14], [9.32, 8.08, 1.91], [2.7, 7.43, 9.01], [2.51, 7.59, 2.2], [8.0, 4.16, 7.64], [0.84, 0.66, 7.48], [2.46, 9.08, 0.88], [10.18, 6.14, 10.86], [2.22, 5.35, 7.83], [2.17, 6.57, 5.93], [9.14, 10.78, 8.54], [3.68, 7.65, 7.54], [1.75, 4.65, 2.73], [9.68, 3.76, 7.35], [3.98, 9.95, 5.07], [3.19, 0.09, 6.48], [10.55, 5.28, 2.65], [5.71, 10.9, 6.0], [3.64, 3.56, 8.32], [6.74, 5.25, 9.0], [6.05, 9.31, 4.13], [0.19, 7.88, 2.49], [2.42, 8.28, 4.27], [0.45, 7.67, 5.36], [0.22, 2.1, 10.16], [3.22, 0.67, 3.97], [2.85, 6.57, 0.11], [10.78, 9.59, 6.77], [1.02, 7.84, 0.23], [1.41, 4.6, 4.74], [3.62, 5.18, 2.13], [5.41, 0.57, 3.59], [5.9, 2.12, 4.14], [7.8, 8.94, 4.11], [3.11, 5.21, 9.79], [0.18, 0.2, 9.55], [9.63, 1.74, 7.76], [3.06, 3.81, 4.4], [6.94, 7.92, 9.32], [9.67, 5.59, 7.72], [2.01, 9.67, 10.19], [8.97, 2.85, 8.94], [4.11, 8.35, 9.87], [5.05, 4.67, 9.85], [9.15, 7.51, 9.01], [1.72, 2.96, 1.37], [0.13, 4.22, 0.89], [4.38, 5.81, 8.37]], "N": [[8.09, 5.02, 2.82], [6.3, 8.92, 0.76], [6.54, 2.63, 9.95], [7.81, 2.25, 2.46], [5.2, 4.69, 4.15], [8.68, 3.92, 0.37], [0.05, 10.12, 1.0], [0.25, 0.88, 3.34], [5.94, 6.9, 2.69], [7.06, 1.73, 7.31], [8.54, 10.49, 2.27], [4.63, 7.27, 5.22], [7.69, 6.51, 0.47], [7.26, 6.24, 5.06], [10.08, 9.58, 4.38], [9.06, 7.79, 6.45], [8.66, 1.14, 10.87], [6.69, 10.81, 9.49], [4.01, 2.6, 2.63], [7.83, 3.41, 5.14], [4.28, 10.75, 10.88], [0.57, 7.38, 7.77], [4.22, 2.31, 5.61], [4.54, 1.19, 8.35], [9.93, 5.08, 5.05], [0.07, 2.46, 5.67], [2.32, 0.68, 1.43], [3.85, 2.86, 10.86], [8.68, 9.25, 10.68], [4.26, 9.47, 2.48], [7.89, 0.61, 4.77], [6.27, 7.14, 7.42], [5.86, 4.38, 1.36], [5.7, 4.25, 6.84]], "Si": [[7.16, 3.38, 6.74], [8.73, 3.64, 2.05], [5.12, 8.14, 1.79], [6.15, 1.42, 8.74], [8.28, 4.99, 4.54], [3.57, 0.15, 9.33], [9.99, 7.98, 4.99], [6.89, 5.74, 1.79], [3.2, 2.2, 4.17], [4.89, 7.98, 6.79], [3.01, 2.26, 1.3], [8.26, 2.69, 10.2], [5.72, 6.32, 4.31], [4.87, 10.16, 3.93], [0.66, 10.37, 4.18], [7.95, 0.91, 1.49], [2.96, 7.02, 4.78], [8.55, 10.18, 3.94], [1.08, 8.94, 7.26], [10.6, 4.04, 6.27], [7.41, 7.49, 6.2], [0.56, 9.88, 10.25], [4.12, 7.28, 10.89], [7.12, 0.32, 6.29], [1.24, 5.06, 1.39], [3.27, 10.2, 1.28], [10.58, 1.22, 6.79], [5.4, 3.62, 10.79], [0.35, 5.29, 3.96], [3.59, 1.45, 6.92], [9.83, 7.04, 7.78], [8.4, 10.69, 9.79], [0.6, 0.69, 1.68], [4.43, 4.04, 5.61], [5.89, 10.38, 0.02], [0.76, 3.21, 9.36], [0.88, 2.26, 4.18], [4.62, 4.21, 2.6], [7.41, 8.05, 10.69], [9.44, 9.4, 1.29], [5.76, 5.56, 7.95], [8.87, 5.5, 10.63], [1.69, 6.44, 8.66], [1.2, 7.32, 1.6], [7.33, 2.12, 4.12], [2.98, 3.76, 9.62]]}}, "density": {"method": "It's an input.", "g_per_cm3": 2.35}, "pressure": {"method": "The static pressure at that density, in r²SCAN+rVV10 by our DFT code.", "known_error": "It was within 1.5 GPa of VASP's in 19 films. It depends on the quench, and isn't a prediction of a deposited film's stress.", "caution": "Some of these results are doubtful; see the notes after them.", "gpa": 11.0, "notes_on_the_results": {"caution": ["At this density the quenched network is strongly compressed, so the values below aren't those of a film that is free of stress."]}}, "thermal_conductivity": {"method": "Calculated by the harmonic theory of Allen and Feldman, in r²SCAN+rVV10 without spin, by our plane-wave PAW DFT code. That relaxed the cell's atoms again at its volume, to 0.003 eV/Å, and found its force constants by perturbation theory, at 500 eV and the k-point (¼, ¼, ¼). They were interpolated to 4×4×4 wavevectors, with the long-ranged forces of the Born charges. A mode's diffusivity sums its couplings to the others by the heat flux, and we gave that sum's delta function a Gaussian's standard deviation of 1.7 meV, which is four spacings of the lower half of the modes. The modes have Bose–Einstein statistics, and the structure is frozen at every temperature. Anharmonicity, the long free paths of sound waves, any electrons' heat and a film's interfaces are left out.", "known_error": "It failed its check, and can read far too low. For 17 films of silicon nitride, silicon and carbon at room temperature, it gave a median 0.7 of the measured value, and 0.4 to 1.0 for eight in ten. It told them apart no better than one constant does. Hydrogenated silicon came out at a third of the measured value, and a bulk diamond-like carbon at under a tenth. Three carbon films read 0.8 to 1.5 at room temperature, and 0.4 to 0.9 at 100 K.", "at_300_k_w_per_m_k": 0.912, "along_x_y_and_z_at_300_k_w_per_m_k": [0.855, 0.951, 0.931], "by_temperature_w_per_m_k": {"100 K": 0.409, "150 K": 0.584, "200 K": 0.716, "250 K": 0.823, "300 K": 0.912, "400 K": 1.05, "500 K": 1.14, "600 K": 1.2}}, "dielectric_response": {"method": "Perturbation theory in r²SCAN+rVV10 by our DFT code, on a shifted 2×2×2 mesh, with the ions' part from the harmonic modes at Γ. One soft mode can dominate that part in a cell.", "known_error": "These weren't checked against measurements, and defect levels in a quenched cell's gap can inflate them. In 16 cells the electronic constant was a median 7% above that of a method in VASP, and the static one 11%.", "electronic_dielectric_constant": 4.31, "static_dielectric_constant": 7.53, "mean_born_charges_e": {"H": -0.48, "N": -2.51, "Si": 2.64}}, "notes_on_the_results": {"remarks": ["2 melts gave no relaxation. The relaxation stalled.", "The cells together hold free molecules, which a real film might lose: 1 H4Si, 2 H6Si2."]}, "run_times": ["r²SCAN+rVV10 relaxation, perturbation theory with a field and Allen–Feldman sums in our DFT code (154 atoms): 959 s on 16 vCPUs (AMD EPYC)."]}